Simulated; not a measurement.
{"formula": "YNi4ZnAl2", "space_group": "R-3m", "property": "optical response and colour of a metal", "method": {"name": "r²SCAN", "program": "dft", "known_error": "In our tests on 21 metals, its reflectance near 633 nm missed the measured one by 4 percentage points in the median, but by 19 to 28 in copper, TiN and AuAl₂, and in an earlier test by 38 in VN."}, "notes": ["The spectrum is that of independent particles, without local fields or spin–orbit coupling. The free electrons' damping isn't calculated, but taken as 0.1 eV. The transitions between bands are smeared by 0.1 eV, and their lifetimes, which would smooth peaks and dips, are left out.", "A reflectance is a flat surface's at normal incidence, and the colour is that of its mirror reflection in daylight. They and ε are means over polarisations. The film is free-standing and has that mean ε, and the sunlight is AM1.5G. The sphere is far smaller than the wavelength, and a value for a range is a mean over photon energy.", "The lowest plasmon is taken as the first energy at which ε₁ rises through zero with an ε₂ under 2, or under 5 if that zero is sharp. The strongest peak of energy loss can lie far higher. Over 8 eV ε₁ often grazes zero, so the plasmon can be many eV wide, and another zero could have counted. Its energy hasn't been tested against measurement."], "values": {"unscreened_plasma_energy_of_free_electrons_eV": 4.78, "least_unscreened_plasma_energy_over_polarisations_eV": 3.77, "polarisation_of_plasmon_and_onset": "across c", "lowest_plasmon_eV": 15.05, "interband_onset_eV": null, "reflectance_percent": {"450 nm": 52, "550 nm": 59, "633 nm": 63, "650 nm": 64}, "permittivity_at_633_nm": {"ε1": -8.6, "ε2": 14}, "interband_ε2": {"0.5 eV": 104, "0.75 eV": 58, "1 eV": 33, "1.25 eV": 27, "1.5 eV": 21, "2 eV": 13, "3 eV": 7.2, "5 eV": 6.2}, "plasmonic_quality_−ε1/ε2_at_633_nm": 0.63, "colour_CIELAB": {"L*": 82, "a*": 0, "b*": 7, "C*": 7}, "sunlight_absorbed_by_an_opaque_piece_percent": 33, "daylight_through_a_10_nm_film_percent": 33, "width_of_hyperbolic_range_eV": 0.0, "absorption_of_a_small_sphere_in_water_um2_per_um3": {"400 to 700 nm": 26, "700 to 1350 nm": 4.4}, "mean_interband_ε2_from_800_to_2500_nm": 45}, "structure": {"cell": {"a": 4.019, "c": 24.376}, "sites": [["Y", "3a", 0, 0, 0], ["Ni", "6c", 0, 0, 0.1315], ["Ni", "6c", 0, 0, 0.405], ["Zn", "3b", 0, 0, 0.5], ["Al", "6c", 0, 0, 0.2374]], "relaxed_in": "r²SCAN", "starting_structure": "a calculated one from the Alexandria database"}, "ground_state": {"method": "r²SCAN", "program": "dft", "energy_above_hull_meV_per_atom": 90, "magnetic_order": "none"}, "notes_on_the_results": {"notes": ["The free electrons' plasma energy is 4.78 eV (5.2 across c and 3.8 along c). The plasmon is given for light polarised across c, where the crystal conducts best. That polarisation's ε₁ first rises through zero at 3.47 eV, but with an ε₂ of 7.6 that is too damped to count as a plasmon. The lowest zero that is sharp, or has little loss, is the plasmon at 15.05 eV.", "For light polarised across c, the ε₂ of the transitions between bands is already over 1 at 0.3 eV, the lowest energy that is looked at, so no onset is given. A clear window, in which it stays under 1 just above the plasmon, is looked for only where the plasmon lies under 5 eV.", "At 633 nm, depending on the polarisation, it reflects 61% across c and 66% along c, a contrast of 5 points.", "The absorption of a small sphere of it in water has no strong, clear peak between 0.5 and 5 eV, but rises to 68 μm² per μm³ by 5 eV. The sphere's plasmon needs ε₁ near −3.5 and a small ε₂.", "From 4.14 eV to 5.34 eV, ε₁ is negative for one polarisation and positive for another, and that is the widest of several such stretches. But to count as hyperbolic it has to be larger in size than ε₂ in both, and no such range is 0.05 eV wide. Within that stretch it comes nearest at 4.52 eV, where ε is −1.8 + 6.8i across c and 2.2 + 5.9i along c."]}, "run_times": {"this_property": ["r²SCAN single point with independent-particle optics (8 atoms, 578 k-points, 289-point k-mesh for the optics, 113 bands, k·p interpolation between the k-points): 54 s on 4 vCPUs (AMD EPYC)."]}}